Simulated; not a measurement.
{"formula": "CsBr", "space_group": "Pm-3m", "property": "the electronic and static permittivities, Born charges and optical vibrations at Γ", "method": {"name": "the dielectric response, starting from the crystal as relaxed in HSE06+D3", "program": "our DFT code", "run_in": "HSE06+D3", "as_run": ["Our DFT code calculated the response to a field and the vibrations at Γ by perturbation theory in HSE06+D3, for the relaxed crystal."], "by_quantity": ["birefringence: HSE06+D3, of the electrons alone, at long wavelengths; in size", "refractive index: HSE06+D3, of the electrons alone, at long wavelengths"], "in_general": "Perturbation theory gives the electronic permittivity and, except in most magnets, the Born charges. Where it can't take the ground state's functional, another stands in. Harmonic vibrations give the ions' part. Against measurements, r²SCAN's electronic permittivity was typically 5% off (HSE06's 2%), at worst 31% high or 66% low, and the top frequency 3%. Across 120 crystals, r²SCAN's static permittivity was typically 4% off below 20, and 21% above. Our DFT code gives the electrons' response and force constants. A repeat uses VASP. Our own scripts take slopes where runs give only forces or Berry phases, impose symmetry and sum rules, find the modes, and apply Gonze and Lee's formulas."}, "notes": ["Our DFT code calculated the response to a field and the vibrations at Γ by perturbation theory in HSE06+D3, for the relaxed crystal."], "structure": {"cell": {"a": 4.233}, "sites": [["Cs", "1a", 0, 0, 0], ["Br", "1b", 0.5, 0.5, 0.5]], "relaxed_in": "HSE06+D3", "starting_structure": "a measured one from the Crystallography Open Database"}, "values": {"electronic_permittivity": 2.96, "static_permittivity": 6.8, "refractive_index": 1.722, "birefringence": 0, "lowest_optical_vibration_at_Γ_in_cm⁻¹": 77, "highest_vibration_at_Γ_without_the_longitudinal_shift_in_cm⁻¹": 77, "highest_vibration_at_Γ_with_the_longitudinal_shift_in_cm⁻¹": 116}, "notes_on_the_results": {"notes": ["Electronic permittivity ε∞, with the ions held: 2.96. Well below the gap and above the vibrations, the mean gives a refractive index of 1.722.", "Born charges in e, as means over directions: Cs +1.31, Br −1.31.", "Static permittivity, with the ions free and the cell held: 6.79. The ions' part comes from the vibration at 77 cm⁻¹, whose kinetic energy is 62% Br and 38% Cs.", "Optical vibrations at Γ, without the longitudinal shift, in cm⁻¹: 77* (×3). Those marked * are infrared-active. With the field that a long polar wave brings, the highest frequency in any direction is 116 cm⁻¹."]}, "run_times": {"this_calculation": ["Our DFT code, HSE06+D3 DFPT Γ-point phonons with their ground state (2 atoms, 128 k-points): 27 s on 16 vCPUs (Intel Xeon).", "Our DFT code, HSE06 single point (2 atoms, 32 k-points): 3 s on 16 vCPUs (Intel Xeon).", "Our DFT code, HSE06 DFPT permittivity and Born charges with their ground state (2 atoms, 32 k-points, 32-point k-mesh for the field's response in a reduced basis, 3×3×3 k-mesh for the exact exchange in that response): 80 s on 16 vCPUs (Intel Xeon).", "Together these used 29 vCPU-minutes."]}}